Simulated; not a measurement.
{"formula": "Gd6FeBi2", "space_group": "P-62m", "property": "orbital make-up of the electronic states", "method": {"name": "r²SCAN+rVV10, with Löwdin's projections of the states", "program": "our DFT code", "known_error": "In our tests on 61 crystals, our DFT code and VASP agreed within 0.05 eV on a centre and 1 point on a share nine times in ten, but another choice of orbitals often changes a share by 10 to 60% of itself, and typically moves a centre by 0.1 eV, or by 0.3 for an early metal's d and 0.7 for a metal's p."}, "notes": ["Our DFT code projects the states on free atoms' orbitals, made orthogonal by Löwdin's method, and our own script averages over energy, so counts and shares are approximate.", "A shell's centre is the mean energy of the middle 80% of its filled states, over all its element's atoms, and its marks are the means around their 10% and 90% points. Its count includes its share of the bonds, so a formally empty shell has one too.", "r²SCAN puts Gd's filled 4f states about 3 eV too high, and its empty ones too low.", "Energies are from the Fermi level, and states are counted down to −12 eV, or −17 for Gd 5d, Bi 6s and Bi 6p. A shell may have gaps between its marks, so its centre is a mean and needn't be a level. Weight in a distant band can pull a mark far out, and the centre too.", "Densities of states are of both spins, and are converged to about 5%, except beside narrow peaks and in dips. Those at the Fermi level are averaged over about 0.1 eV, so beside a steep edge they take in its tail.", "The rest of the states lies in shells that aren't named, such as most elements' outer s, or in no orbital, as between the atoms. Most metals' empty p shells aren't projected on, so their neighbours' counts and shares take in part of that weight.", "The d shell of Gd is wide enough to take in part of the neighbours' states, so its weight in the filled states and at the Fermi level can be too high.", "These states are calculated without spin–orbit coupling, which would split Bi 6p and Gd 4f.", "The remaining notes are on the crystal's structure and ground state.", "r²SCAN+rVV10 can give a metal moments that are too large, or that the real one lacks, and can choose the wrong order."], "structure": {"cell": {"a": 8.365, "c": 4.242}, "sites": [["Gd", "3f", 0.4112, 0, 0], ["Gd", "3g", 0.7647, 0, 0.5], ["Fe", "1a", 0, 0, 0], ["Bi", "2d", "1/3", "2/3", 0.5]], "relaxed_in": "r²SCAN+rVV10", "starting_structure": "a measured one from the Crystallography Open Database"}, "values": {"filled_shells": {"Gd 5d": {"electrons_per_atom": 2.2, "centre_eV": -1.76, "lower_mark_eV": -4.5, "upper_mark_eV": -0.3}, "Gd 4f": {"electrons_per_atom": 7.0, "centre_eV": -5.68, "lower_mark_eV": -6.0, "upper_mark_eV": -5.4}, "Fe 3d": {"electrons_per_atom": 6.6, "centre_eV": -2.64, "lower_mark_eV": -3.4, "upper_mark_eV": -0.7}, "Bi 6s": {"electrons_per_atom": 1.6, "centre_eV": -11.34, "lower_mark_eV": -11.6, "upper_mark_eV": -10.5}, "Bi 6p": {"electrons_per_atom": 3.7, "centre_eV": -2.91, "lower_mark_eV": -4.2, "upper_mark_eV": -1.5}}, "states_at_the_fermi_level_per_eV_per_atom": 0.63, "mean_states_per_eV_per_atom_in_ranges_from_the_fermi_level": {"−1.5 to 0 eV": 0.73, "−0.3 to 0 eV": 0.84, "0 to 0.3 eV": 0.47, "0 to 1.5 eV": 2.38}, "shares_at_the_fermi_level_percent": {"Gd 5d": 62, "Fe 3d": 20, "Bi 6p": 4, "Gd 4f": 2, "the rest": 11}, "states_at_the_fermi_level_per_eV_per_atom_of_its_element": {"Gd 5d": 0.59, "Gd 4f": 0.014, "Fe 3d": 1.16, "Bi 6s": 0.007, "Bi 6p": 0.12}}, "ground_state": {"method": "r²SCAN+rVV10", "program": "our DFT code", "energy_above_hull_meV_per_atom": 0, "magnetic_order": "ferrimagnetic"}, "notes_on_the_results": {"notes": ["Within 1.5 eV of the Fermi level the density of states, per eV and atom and averaged over about 0.1 eV, is highest (8.52) at +1.30 eV. It stays above half of that from +1.12 to +1.43 eV. Within 1.5 eV of the Fermi level it is lowest (0.44) at −0.60 eV."]}, "run_times": {"this_property": ["Our DFT code, r²SCAN+rVV10 single point with density of states (9 atoms, 225 k-points, 1,296-point k-mesh for the density of states, spin-polarised): 88 s on 16 vCPUs (AMD EPYC)."]}}